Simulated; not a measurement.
{"material": "Dy on Ga₂AsSb(001)", "family": "semiconductors under one contact", "design": {"semiconductor": "Ga2AsSb", "face": "(001)", "contact": "Dy"}, "name": "Dy on Ga₂AsSb(001)", "semiconductor": "Ga2AsSb", "semiconductor_face": "(001)", "contact": "Dy", "contact_structure": "hcp", "contact_space_group": "P6_3/mmc", "spin": "none, so any magnetic order is left out", "terminating_element": null, "segregated_element": null, "method": "Periodic cells of alternating semiconductor and contact, each with two interfaces and its own orientation of the contact, which takes the strain. The learned potential PET-MAD chose each cell's endings and arrangement. Our DFT code then relaxed all but the semiconductor's middle in r²SCAN (PAW, 480 eV). A barrier joins r²SCAN's Fermi level to the bulk's HSE06 band edges through the electrostatic potential in that middle, with spin–orbit coupling in the valence edge. It and the interface energy are means of the cell's two interfaces. The interface energy is against the bulk semiconductor and the strained contact, whose strain energy is the learned potential's, at the chemical potentials given, which are in the middle of any range that is left free, and against the pure element for any added atoms. That with no reservoir has each cell at the potentials that favour it least, of those that the two crystals allow with the difference between the two mixed elements held as given. A relaxation has settled once its forces are under 0.12 eV/Å and the next step promises under 0.03 eV, or once they are under 0.35 eV/Å and two steps have gained under 0.03 eV.", "check_against_measurements": {"summary": "The calculated electron barriers were compared with 84 published values, for cleanly laid metals and a few silicides on 16 semiconductors, and their difference between two semiconductors under one contact was 0.42 eV off (root mean square), or 0.38 eV without two partly finished cases. Diamond, SiC, GaN and ZnO were then set aside, as their barriers had been 0.6 to 1.2 eV off in separate checks of changing the contact, and on the other eleven it was 0.30 eV off, against 0.58 eV for predicting none, with barriers that were 0.16 eV too low on average, and nearly 0.4 eV on ZnS, ZnTe and CdTe. The difference between two contacts on one III–V crystal was worse than predicting none, and so was that between two nitrides or other such compounds on Si or Ge. On Ge, counting a later comparison, six of the seven contacts that were calculated under 0.35 eV measure 0.49 to 0.60. The ordered alloys, InAs, GaSb, AlSb, AlP, BP, BAs, BeTe, CdSe, the polar faces of CdS, compound contacts on any of these but Si and Ge, hole barriers, interface energies and the effect of changing the face are unchecked.", "properties": {"electron barrier": {"bar": "missed, with an error in a change of 0.42 eV, against a bar of 0.40 and 1.50 for predicting no change, once two partly finished cases are counted", "least_change_taken_as_resolved": "0.45 eV"}}, "failed": {"a barrier's change between two contacts on one III–V crystal": "an error in a change of 0.22 eV, against a bar of 0.40 and 0.17 for predicting no change", "a barrier's change between two nitrides or other such compounds on Si or Ge": "an error in a change of 0.36 eV, against a bar of 0.40 and 0.26 for predicting no change"}}, "known_limit": "Where our DFT code holds a lanthanide's 4f shell in the core, it uses pslibrary's PAW files with an added f projector. That projector was set by agreement with VASP, so a repeat in VASP isn't wholly independent.", "notes": ["arsenic's chemical potential is against its layers as r²SCAN relaxed them, which lie much further apart than in grey arsenic", "the 4f electrons of Dy are held in the core, as for a trivalent atom", "every interface is clean and at 0 K; the search lets the outer 3 to 4 Å of each crystal mix, which for a reactive metal can take up most or all of the contact, as that may be only 11 Å thick", "the search is short and can miss the lowest arrangement, and the barriers have no image lowering or band bending", "the k-mesh is shifted to leave out the zone's centre, so states at a band's very edge aren't sampled; a negative barrier means that the Fermi level lies in the band, and its size is rough", "VASP supplied the band edges' small steps from the k-mesh to the true extrema, and the spin–orbit shift", "the learned potential was given Y in place of Dy", "the two mixed elements' chemical potentials differ as the energies of formation of GaAs and GaSb do, or as nearly as the contact allows", "Ga₂AsSb is an ordered crystal, which stands for the alloy with equal parts", "a parent compound's calculated gap is 0.2 to 0.4 eV too narrow, so this crystal's is probably narrower than the real alloy's"], "caution": "Some of these results are doubtful; see the notes after them.", "electron_barrier_eV": -0.24, "hole_barrier_eV": 0.65, "hse06_band_gap_eV": 0.41, "interface_energy_J_per_m2": -3.23, "interface_energy_with_no_reservoir_J_per_m2": -3.12, "values_are": "means over the cells", "cells_without_a_result": 0, "barrier_standard_error_eV": 0.1, "barrier_standard_error_is": "from the 0.14 eV by which such a contact's cells usually scatter", "chemical_potentials_against_the_elements_eV": {"Ga": -0.2, "As": -0.63, "Sb": -0.2, "Dy": 0.0}, "cells": [{"contact_face": "(0001)", "contact_strains_percent": [-2.4, -6.1], "area_angstrom2": 52.3, "formula": "As16Dy33Ga24Sb12", "electron_barrier_eV": -0.22, "hole_barrier_eV": 0.63, "interface_energy_J_per_m2": -3.46, "rough_electron_barriers_at_the_semiconductors_upper_and_lower_faces_from_the_field_in_its_middle_eV": [-0.4, -0.04], "depth_of_the_deepest_atom_whose_bonding_differs_from_the_bulks_angstrom": 4.5, "k_mesh": [6, 4, 1], "largest_force_eV_per_angstrom": 0.067, "relaxation_settled": true, "thickest_mixed_layer_angstrom": 6.5, "contact_atoms": 33, "contact_atoms_over_3.6_angstrom_from_the_semiconductors": 10, "structure_from_the_learned_potential": {"lattice_angstrom": [[4.176, 4.176, 0.0], [-8.351, 4.176, 0.0], [-0.381, 0.701, 43.184]], "species": ["Dy", "Dy", "Dy", "Dy", "Dy", "As", "As", "As", "Dy", "Dy", "Dy", "Ga", "Dy", "Dy", "Ga", "Ga", "Sb", "Sb", "Sb", "Dy", "Dy", "Ga", "Ga", "Ga", "As", "As", "As", "Ga", "Ga", "Ga", "Sb", "Sb", "Sb", "Ga", "Ga", "Ga", "As", "As", "As", "Ga", "Ga", "Ga", "Sb", "Sb", "Sb", "Ga", "Ga", "Ga", "As", "As", "As", "Ga", "Ga", "Ga", "Sb", "Sb", "Sb", "Ga", "Ga", "Ga", "Dy", "Dy", "Dy", "As", "Dy", "Dy", "Dy", "As", "As", "As", "Dy", "Dy", "Dy", "Dy", "Dy", "Dy", "Dy", "Dy", "Dy", "Dy", "Dy", "Dy", "Dy", "Dy", "Dy"], "cartesian_positions_angstrom": [[3.15, 4.098, -18.983], [-2.582, 5.762, -18.804], [-6.047, 4.967, -18.714], [-0.166, 3.234, -18.636], [-3.572, 2.572, -18.557], [2.088, 2.93, -16.621], [-6.077, 3.006, -16.321], [-2.02, 3.046, -16.049], [0.066, 0.99, -15.76], [-4.129, 5.154, -15.722], [0.219, 4.91, -15.433], [2.913, 3.4, -13.818], [-6.49, 3.124, -13.409], [-2.058, 2.965, -13.11], [0.979, 2.023, -13.004], [-4.448, 5.127, -12.79], [-0.229, 5.324, -12.483], [-4.173, 7.314, -10.951], [-0.281, 2.6, -10.365], [-6.031, 5.082, -10.151], [-2.085, 5.256, -10.019], [-3.989, 3.072, -9.219], [-0.169, 0.365, -8.604], [0.214, 4.65, -8.519], [-6.27, 4.133, -7.422], [2.118, 4.145, -7.16], [-2.085, 4.121, -7.349], [-2.123, 6.22, -5.953], [-6.252, 6.138, -5.897], [-2.072, 2.111, -5.878], [-4.176, 2.088, -4.326], [-4.176, 6.264, -4.326], [0.0, 2.088, -4.326], [-4.176, 4.176, -2.748], [0.0, 0.0, -2.748], [0.0, 4.176, -2.748], [-6.264, 4.176, -1.374], [2.088, 4.176, -1.374], [-2.088, 4.176, -1.374], [-2.088, 6.264, 0.0], [-6.264, 6.264, 0.0], [-2.088, 2.088, 0.0], [-4.176, 2.088, 1.579], [-4.176, 6.264, 1.579], [0.0, 2.088, 1.579], [-4.176, 4.176, 3.158], [0.0, 0.0, 3.158], [0.0, 4.176, 3.158], [-6.264, 4.176, 4.531], [2.088, 4.176, 4.531], [-2.088, 4.176, 4.531], [-2.091, 6.266, 5.915], [-6.3, 6.264, 5.872], [-2.058, 2.09, 5.87], [-0.006, 2.071, 7.566], [-4.118, 2.242, 7.524], [-4.241, 6.088, 7.526], [-4.137, 8.138, 9.217], [-0.05, 4.369, 9.204], [-4.178, 4.16, 9.486], [-1.967, 2.571, 10.156], [-6.379, 5.767, 10.121], [-2.09, 6.253, 10.072], [2.076, 4.167, 10.358], [-4.175, 4.18, 12.414], [0.104, 4.259, 12.426], [-4.274, 8.28, 12.408], [-2.102, 6.265, 12.96], [-6.335, 6.035, 13.144], [-2.009, 2.313, 13.166], [0.013, 2.071, 15.403], [-5.944, 3.757, 15.411], [-2.332, 4.519, 15.408], [-5.001, 6.962, 15.568], [0.884, 5.508, 15.616], [-4.373, 5.118, 18.413], [-1.09, 6.012, 18.457], [1.457, 3.491, 18.437], [-7.727, 4.347, 18.424], [-1.864, 2.663, 18.459], [-5.81, 3.765, 21.46], [-2.454, 4.547, 21.48], [0.067, 2.101, 21.415], [-4.942, 7.08, 21.39], [0.844, 5.44, 21.458]]}, "structure_relaxed_in_r2scan": {"lattice_angstrom": [[4.176, 4.176, 0.0], [-8.351, 4.176, 0.0], [-0.459, 0.857, 42.888]], "species": ["Dy", "Dy", "Dy", "Dy", "Dy", "As", "As", "As", "Dy", "Dy", "Dy", "Ga", "Dy", "Dy", "Ga", "Ga", "Sb", "Sb", "Sb", "Dy", "Dy", "Ga", "Ga", "Ga", "As", "As", "As", "Ga", "Ga", "Ga", "Sb", "Sb", "Sb", "Ga", "Ga", "Ga", "As", "As", "As", "Ga", "Ga", "Ga", "Sb", "Sb", "Sb", "Ga", "Ga", "Ga", "As", "As", "As", "Ga", "Ga", "Ga", "Sb", "Sb", "Sb", "Ga", "Ga", "Ga", "Dy", "Dy", "Dy", "As", "Dy", "Dy", "Dy", "As", "As", "As", "Dy", "Dy", "Dy", "Dy", "Dy", "Dy", "Dy", "Dy", "Dy", "Dy", "Dy", "Dy", "Dy", "Dy", "Dy"], "cartesian_positions_angstrom": [[3.212, 4.008, -19.028], [-2.534, 5.603, -18.779], [-5.959, 4.821, -18.774], [-0.104, 3.127, -18.676], [-3.522, 2.403, -18.588], [2.175, 2.817, -16.632], [-5.969, 2.847, -16.333], [-1.942, 2.926, -16.088], [0.184, 0.806, -15.885], [-4.114, 5.071, -15.754], [0.269, 4.772, -15.475], [2.92, 3.515, -13.959], [-6.565, 3.034, -13.442], [-1.709, 2.487, -13.156], [1.172, 1.855, -13.346], [-4.785, 5.271, -12.955], [-0.248, 5.308, -12.524], [-4.152, 7.239, -10.809], [-0.17, 2.719, -10.319], [-6.11, 5.075, -10.238], [-2.153, 5.074, -10.14], [-4.181, 3.214, -8.92], [-0.178, 0.459, -8.6], [0.138, 4.75, -8.459], [-6.294, 4.165, -7.378], [2.095, 4.201, -7.147], [-2.135, 4.138, -7.309], [-2.134, 6.251, -5.95], [-6.247, 6.178, -5.904], [-2.073, 2.131, -5.862], [-4.176, 2.088, -4.326], [-4.176, 6.264, -4.326], [0.0, 2.088, -4.326], [-4.176, 4.176, -2.748], [0.0, 0.0, -2.748], [0.0, 4.176, -2.748], [-6.264, 4.176, -1.374], [2.088, 4.176, -1.374], [-2.088, 4.176, -1.374], [-2.088, 6.264, 0.0], [-6.264, 6.264, 0.0], [-2.088, 2.088, 0.0], [-4.176, 2.088, 1.579], [-4.176, 6.264, 1.579], [0.0, 2.088, 1.579], [-4.176, 4.176, 3.158], [0.0, 0.0, 3.158], [0.0, 4.176, 3.158], [-6.264, 4.176, 4.531], [2.088, 4.176, 4.531], [-2.088, 4.176, 4.531], [-2.076, 6.262, 5.907], [-6.262, 6.264, 5.898], [-2.063, 2.087, 5.898], [0.018, 2.066, 7.549], [-4.143, 2.222, 7.515], [-4.179, 6.092, 7.513], [-4.12, 8.134, 9.254], [0.018, 4.34, 9.25], [-4.156, 4.154, 9.488], [-1.933, 2.545, 10.104], [-6.362, 5.775, 10.115], [-2.056, 6.23, 10.096], [2.128, 4.16, 10.368], [-4.133, 4.171, 12.388], [0.128, 4.183, 12.35], [-4.243, 8.251, 12.366], [-2.002, 6.246, 12.976], [-6.314, 6.018, 13.125], [-1.977, 2.291, 13.095], [-0.05, 2.083, 15.384], [-5.998, 3.813, 15.387], [-2.393, 4.531, 15.379], [-5.068, 7.052, 15.541], [0.726, 5.607, 15.416], [-4.464, 5.109, 18.316], [-1.187, 6.02, 18.3], [1.367, 3.524, 18.317], [-7.796, 4.359, 18.36], [-1.957, 2.669, 18.321], [-5.876, 3.756, 21.277], [-2.501, 4.556, 21.274], [0.029, 2.127, 21.167], [-4.994, 7.07, 21.17], [0.798, 5.467, 21.215]]}}, {"contact_face": "(10-10)", "contact_strains_percent": [2.9, 0.2], "area_angstrom2": 104.6, "formula": "As29Dy50Ga48Sb25", "electron_barrier_eV": -0.26, "hole_barrier_eV": 0.67, "interface_energy_J_per_m2": -3.0, "k_mesh": [4, 2, 1], "largest_force_eV_per_angstrom": 0.098, "relaxation_settled": true, "thickest_mixed_layer_angstrom": 7.4, "contact_atoms": 50, "contact_atoms_over_3.6_angstrom_from_the_semiconductors": 4, "structure_from_the_learned_potential": {"lattice_angstrom": [[4.176, 8.351, 0.0], [-8.351, 8.351, 0.0], [1.538, -6.503, 38.939]], "species": ["Dy", "Dy", "As", "As", "Dy", "Dy", "Dy", "Dy", "Dy", "As", "As", "As", "Ga", "Ga", "Dy", "Ga", "Ga", "Ga", "Ga", "Dy", "Dy", "Dy", "Dy", "Dy", "Dy", "Sb", "Sb", "Sb", "Sb", "Sb", "Sb", "Ga", "Ga", "Ga", "Ga", "Ga", "Ga", "As", "As", "As", "As", "As", "As", "Ga", "Ga", "Ga", "Ga", "Ga", "Ga", "Sb", "Sb", "Sb", "Sb", "Sb", "Sb", "Ga", "Ga", "Ga", "Ga", "Ga", "Ga", "As", "As", "As", "As", "As", "As", "Ga", "Ga", "Ga", "Ga", "Ga", "Ga", "Sb", "Sb", "Sb", "Sb", "Sb", "Sb", "Ga", "Ga", "Ga", "Ga", "Ga", "Ga", "As", "As", "As", "As", "As", "As", "Ga", "Ga", "Ga", "Ga", "Ga", "Ga", "Sb", "Sb", "Sb", "Sb", "Sb", "Sb", "Ga", "Ga", "Ga", "Ga", "Ga", "Ga", "Dy", "Dy", "Dy", "Dy", "Dy", "Dy", "Dy", "Dy", "Dy", "Dy", "As", "Dy", "As", "As", "As", "Sb", "As", "Dy", "Dy", "Dy", "Dy", "Dy", "Dy", "Dy", "Dy", "Dy", "As", "Dy", "Dy", "Dy", "Dy", "Dy", "Dy", "Dy", "Dy", "Dy", "Dy", "Dy", "Dy", "Dy", "Dy", "Dy", "Dy"], "cartesian_positions_angstrom": [[0.87, 9.922, -17.918], [0.182, 2.848, -18.004], [-1.897, 9.249, -18.455], [-4.766, 6.73, -17.434], [-5.108, 13.32, -17.059], [0.78, 3.833, -14.856], [-2.604, 8.057, -15.852], [0.6, 10.33, -13.705], [-6.164, 6.881, -14.859], [-0.772, 6.113, -15.248], [-0.228, 12.995, -14.127], [-6.977, 9.552, -15.826], [1.182, 6.52, -13.659], [-3.349, 17.681, -13.309], [-4.804, 10.332, -13.787], [-4.671, 13.296, -14.13], [-2.092, 9.736, -13.581], [-3.898, 7.728, -13.121], [-0.946, 2.685, -12.77], [-1.97, 5.422, -12.75], [1.828, 4.174, -11.557], [2.334, 8.266, -11.507], [-6.18, 8.288, -10.965], [-2.072, 12.463, -11.937], [-2.118, 8.567, -10.939], [-0.002, 6.326, -10.375], [-4.154, 14.464, -10.457], [-4.242, 10.658, -10.499], [0.213, 10.523, -10.471], [-4.1, 6.092, -10.463], [-0.031, 2.093, -10.185], [0.067, 8.456, -8.709], [-0.057, 4.266, -8.61], [-4.206, 12.554, -8.598], [-4.158, 8.323, -8.698], [-4.196, 16.566, -8.64], [0.081, 12.518, -8.664], [-2.058, 12.505, -7.333], [-6.25, 8.333, -7.332], [-6.288, 12.568, -7.282], [2.089, 8.336, -7.279], [-2.091, 4.192, -7.243], [-2.065, 8.385, -7.336], [-2.096, 10.468, -5.908], [-6.254, 6.216, -5.915], [-6.267, 10.467, -5.916], [2.072, 6.258, -5.878], [2.102, 10.448, -5.892], [-2.085, 6.278, -5.902], [0.0, 10.439, -4.326], [-4.176, 6.264, -4.326], [-4.176, 10.439, -4.326], [-4.176, 14.615, -4.326], [0.0, 2.088, -4.326], [0.0, 6.264, -4.326], [-4.176, 4.176, -2.748], [-4.176, 8.351, -2.748], [-4.176, 12.527, -2.748], [0.0, 0.0, -2.748], [0.0, 4.176, -2.748], [0.0, 8.351, -2.748], [-2.088, 12.527, -1.374], [-6.264, 8.351, -1.374], [-6.264, 12.527, -1.374], [2.088, 8.351, -1.374], [-2.088, 4.176, -1.374], [-2.088, 8.351, -1.374], [-2.088, 10.439, 0.0], [-6.264, 6.264, 0.0], [-6.264, 10.439, 0.0], [2.088, 6.264, 0.0], [2.088, 10.439, 0.0], [-2.088, 6.264, 0.0], [0.0, 10.439, 1.579], [-4.176, 6.264, 1.579], [-4.176, 10.439, 1.579], [-4.176, 14.615, 1.579], [0.0, 2.088, 1.579], [0.0, 6.264, 1.579], [-4.176, 4.176, 3.158], [-4.176, 8.351, 3.158], [-4.176, 12.527, 3.158], [0.0, 0.0, 3.158], [0.0, 4.176, 3.158], [0.0, 8.351, 3.158], [-2.088, 12.527, 4.531], [-6.264, 8.351, 4.531], [-6.264, 12.527, 4.531], [2.088, 8.351, 4.531], [-2.088, 4.176, 4.531], [-2.088, 8.351, 4.531], [-2.133, 10.44, 5.901], [-6.263, 6.252, 5.872], [-6.258, 10.448, 5.832], [2.075, 6.277, 5.874], [2.14, 10.441, 5.91], [-2.088, 6.262, 5.912], [-4.184, 14.598, 7.513], [-4.278, 10.389, 7.535], [-0.006, 10.421, 7.51], [0.124, 2.13, 7.531], [-4.221, 6.238, 7.556], [0.033, 6.258, 7.591], [-7.782, 8.458, 9.296], [-4.762, 12.376, 9.324], [-0.016, 8.426, 9.37], [-4.162, 4.102, 9.338], [-4.758, 8.384, 9.346], [0.569, 4.102, 9.415], [-1.931, 2.111, 9.812], [-2.237, 10.44, 9.856], [-2.236, 14.292, 9.912], [-2.105, 6.295, 9.888], [2.21, 6.541, 9.951], [-4.125, 4.077, 12.179], [0.021, 8.418, 12.248], [4.176, 8.417, 12.246], [-4.348, 12.394, 12.314], [-4.21, 8.425, 12.26], [-2.049, 2.102, 12.698], [-0.047, 4.213, 12.397], [-2.069, 10.475, 12.798], [2.04, 6.223, 12.888], [-2.036, 6.4, 12.853], [-2.109, 14.551, 13.092], [-6.435, 10.411, 13.075], [0.534, 10.505, 15.198], [-4.646, 15.06, 15.248], [-2.498, 8.864, 15.216], [-5.891, 8.483, 15.324], [0.196, 6.56, 15.371], [-2.356, 12.343, 15.325], [-0.366, 1.841, 15.222], [-3.684, 5.8, 15.14], [-5.978, 12.066, 15.419], [-1.924, 6.576, 17.242], [-1.779, 9.571, 20.967], [-2.953, 14.924, 18.12], [-1.212, 3.85, 17.781], [-3.995, 7.913, 18.667], [2.199, 5.444, 18.265], [-0.838, 9.291, 17.909], [2.438, 8.866, 19.003], [-4.474, 4.446, 18.27], [-6.959, 10.118, 18.149], [-0.574, 6.431, 20.009], [-3.694, 11.267, 18.263], [0.988, 11.714, 21.229], [-6.598, 8.416, 21.123], [-0.629, 5.158, 23.216], [-3.889, 10.174, 23.605], [-5.519, 14.814, 22.312]]}, "structure_relaxed_in_r2scan": {"lattice_angstrom": [[4.176, 8.351, 0.0], [-8.351, 8.351, 0.0], [1.397, -6.783, 38.474]], "species": ["Dy", "Dy", "As", "As", "Dy", "Dy", "Dy", "Dy", "Dy", "As", "As", "As", "Ga", "Ga", "Dy", "Ga", "Ga", "Ga", "Ga", "Dy", "Dy", "Dy", "Dy", "Dy", "Dy", "Sb", "Sb", "Sb", "Sb", "Sb", "Sb", "Ga", "Ga", "Ga", "Ga", "Ga", "Ga", "As", "As", "As", "As", "As", "As", "Ga", "Ga", "Ga", "Ga", "Ga", "Ga", "Sb", "Sb", "Sb", "Sb", "Sb", "Sb", "Ga", "Ga", "Ga", "Ga", "Ga", "Ga", "As", "As", "As", "As", "As", "As", "Ga", "Ga", "Ga", "Ga", "Ga", "Ga", "Sb", "Sb", "Sb", "Sb", "Sb", "Sb", "Ga", "Ga", "Ga", "Ga", "Ga", "Ga", "As", "As", "As", "As", "As", "As", "Ga", "Ga", "Ga", "Ga", "Ga", "Ga", "Sb", "Sb", "Sb", "Sb", "Sb", "Sb", "Ga", "Ga", "Ga", "Ga", "Ga", "Ga", "Dy", "Dy", "Dy", "Dy", "Dy", "Dy", "Dy", "Dy", "Dy", "Dy", "As", "Dy", "As", "As", "As", "Sb", "As", "Dy", "Dy", "Dy", "Dy", "Dy", "Dy", "Dy", "Dy", "Dy", "As", "Dy", "Dy", "Dy", "Dy", "Dy", "Dy", "Dy", "Dy", "Dy", "Dy", "Dy", "Dy", "Dy", "Dy", "Dy", "Dy"], "cartesian_positions_angstrom": [[0.825, 10.182, -17.654], [0.145, 3.165, -17.747], [-1.962, 9.926, -18.33], [-4.761, 7.032, -17.582], [-4.996, 13.428, -16.62], [0.827, 3.856, -14.658], [-2.246, 8.237, -15.951], [0.538, 10.38, -13.832], [-6.109, 6.985, -14.894], [-0.815, 5.978, -15.283], [-0.287, 13.103, -13.988], [-6.852, 9.675, -15.736], [1.442, 6.669, -14.098], [-3.27, 17.861, -13.112], [-4.789, 10.362, -13.654], [-4.525, 13.242, -13.74], [-2.103, 9.727, -13.535], [-3.806, 7.735, -13.27], [-1.057, 2.652, -12.772], [-1.924, 5.461, -12.73], [1.838, 4.092, -11.456], [2.284, 8.241, -11.61], [-6.173, 8.273, -10.944], [-2.041, 12.399, -11.844], [-2.125, 8.523, -10.954], [0.02, 6.314, -10.366], [-4.157, 14.45, -10.543], [-4.22, 10.595, -10.432], [0.206, 10.491, -10.504], [-4.091, 6.08, -10.497], [-0.069, 2.035, -10.18], [0.028, 8.437, -8.707], [-0.068, 4.24, -8.628], [-4.207, 12.567, -8.628], [-4.157, 8.268, -8.663], [-4.221, 16.518, -8.645], [0.092, 12.521, -8.679], [-2.07, 12.489, -7.333], [-6.262, 8.295, -7.306], [-6.298, 12.528, -7.282], [2.068, 8.322, -7.276], [-2.085, 4.168, -7.225], [-2.078, 8.361, -7.295], [-2.1, 10.453, -5.909], [-6.255, 6.198, -5.917], [-6.263, 10.43, -5.92], [2.075, 6.244, -5.891], [2.099, 10.417, -5.894], [-2.09, 6.268, -5.896], [0.0, 10.439, -4.326], [-4.176, 6.264, -4.326], [-4.176, 10.439, -4.326], [-4.176, 14.615, -4.326], [0.0, 2.088, -4.326], [0.0, 6.264, -4.326], [-4.176, 4.176, -2.748], [-4.176, 8.351, -2.748], [-4.176, 12.527, -2.748], [0.0, 0.0, -2.748], [0.0, 4.176, -2.748], [0.0, 8.351, -2.748], [-2.088, 12.527, -1.374], [-6.264, 8.351, -1.374], [-6.264, 12.527, -1.374], [2.088, 8.351, -1.374], [-2.088, 4.176, -1.374], [-2.088, 8.351, -1.374], [-2.088, 10.439, 0.0], [-6.264, 6.264, 0.0], [-6.264, 10.439, 0.0], [2.088, 6.264, 0.0], [2.088, 10.439, 0.0], [-2.088, 6.264, 0.0], [0.0, 10.439, 1.579], [-4.176, 6.264, 1.579], [-4.176, 10.439, 1.579], [-4.176, 14.615, 1.579], [0.0, 2.088, 1.579], [0.0, 6.264, 1.579], [-4.176, 4.176, 3.158], [-4.176, 8.351, 3.158], [-4.176, 12.527, 3.158], [0.0, 0.0, 3.158], [0.0, 4.176, 3.158], [0.0, 8.351, 3.158], [-2.088, 12.527, 4.531], [-6.264, 8.351, 4.531], [-6.264, 12.527, 4.531], [2.088, 8.351, 4.531], [-2.088, 4.176, 4.531], [-2.088, 8.351, 4.531], [-2.146, 10.443, 5.911], [-6.267, 6.248, 5.888], [-6.256, 10.44, 5.86], [2.069, 6.28, 5.893], [2.146, 10.437, 5.932], [-2.073, 6.262, 5.913], [-4.186, 14.621, 7.522], [-4.258, 10.402, 7.546], [-0.014, 10.431, 7.49], [0.109, 2.138, 7.557], [-4.2, 6.256, 7.535], [0.026, 6.258, 7.578], [-7.817, 8.471, 9.323], [-4.71, 12.397, 9.332], [-0.046, 8.424, 9.359], [-4.131, 4.124, 9.306], [-4.658, 8.395, 9.361], [0.514, 4.102, 9.454], [-1.981, 2.089, 9.826], [-2.2, 10.468, 9.887], [-2.201, 14.318, 9.87], [-2.087, 6.296, 9.902], [2.167, 6.543, 9.935], [-4.103, 4.108, 12.127], [0.055, 8.438, 12.201], [4.109, 8.415, 12.233], [-4.346, 12.39, 12.258], [-4.174, 8.471, 12.247], [-2.064, 2.123, 12.679], [-0.088, 4.23, 12.398], [-2.029, 10.491, 12.829], [2.047, 6.203, 12.849], [-2.035, 6.438, 12.812], [-2.12, 14.584, 12.998], [-6.452, 10.417, 13.032], [0.497, 10.581, 15.132], [-4.606, 14.999, 15.196], [-2.467, 8.887, 15.276], [-5.859, 8.482, 15.271], [0.289, 6.65, 15.301], [-2.385, 12.394, 15.239], [-0.365, 1.675, 15.198], [-3.713, 5.87, 15.058], [-5.978, 12.053, 15.376], [-1.829, 6.604, 17.135], [-2.256, 9.441, 20.692], [-2.909, 14.951, 18.003], [-1.318, 3.847, 17.443], [-3.98, 7.821, 18.434], [2.278, 5.508, 18.235], [-0.61, 9.242, 17.99], [2.669, 8.929, 18.602], [-4.568, 4.403, 18.04], [-6.894, 10.188, 18.06], [-0.664, 6.275, 19.862], [-3.682, 11.252, 18.124], [0.836, 11.51, 20.901], [-6.138, 8.394, 21.082], [-0.775, 4.949, 22.9], [-3.92, 10.347, 23.302], [-5.847, 14.794, 21.994]]}}], "notes_on_the_results": {"notes": ["in cells 1 and 2 the two interfaces together are rich in the semiconductor's anions, as the search could choose among a face's endings and add atoms; a real contact with fewer to draw on could have another barrier", "at electron barriers under 0.19 eV the Fermi level is inside r²SCAN's own conduction band, whose electrons may hold the barrier up", "in all of its cells the two crystals have mixed, so the interface isn't abrupt: the barrier there is that of the mixed layer found, and not of the contact's own crystal and face, and the interface energy includes the heat of that reaction, as far as this thin cell and short search let it go", "the search could add or remove atoms at the chemical potentials given, as if from a reservoir, and the interface energy includes what that gained; had the two crystals been their only source, with pure elements left over or the alloy's proportions shifted, the same cells would give −3.12 J/m², or less if those elements reacted in turn", "in cell 2 the thin contact has sheared, changed its structure or lost its order, as most atoms in its middle have left its crystal's sites, and the interface energy includes what that gained", "along (001) this ordered alloy is a stack of pure planes, and the search tried only three of each face's four endings, so which parent compound's layer meets the contact, and a surplus of up to a plane, may come from that limit or from only a slight preference"]}, "run_times": ["structure search with the learned potential PET-MAD, 2 runs (85 to 152 atoms): 482 to 833 s each on 16 vCPUs (AMD EPYC).", "r²SCAN relaxation in our DFT code, 2 runs (85 to 152 atoms): 162 to 625 s each on 16 vCPUs (AMD EPYC).", "r²SCAN single point in our DFT code (85 atoms): 578 s on 16 vCPUs (AMD EPYC).", "r²SCAN single point in our DFT code (152 atoms): 144 s on 60 vCPUs (Intel Xeon)."]}